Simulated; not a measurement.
{"formula": "Y2MgIn", "space_group": "Fm-3m", "property": "relaxed structure and formation energy", "method": {"name": "r²SCAN", "program": "dft", "known_error": "On alloys and other crystals with few anions or none in our tests, it missed measured formation enthalpies by 0.05 eV per atom and volumes by 1.5% on average. Its competing phases and elements may have used one too. Put on one zero, their energies agreed within 0.13 meV per atom in nine of ten, but about one magnetic run in fifty ended in another state."}, "notes": ["A learned potential took the relaxation's first steps, and DFT finished it. No distortion of lower symmetry was looked for, except any that an order of spins or orbitals brings, so the crystal may be unstable against one.", "The hull is built from a list of measured and predicted phases of these elements, in the same method. Most of those were relaxed by a learned potential and then loosely by DFT, which in a few left the potential's cell as it was.", "In our tests the cohesive energies of 22 transition metals missed by 0.4 eV per atom on average, and a compound carries its elements' errors in proportion.", "The states at the Fermi level are averaged over about 0.1 eV.", "The formation energy is relative to hcp Y (ferromagnetic in r²SCAN, unlike the real metal; the moments lower that metal by about 40 meV per Y atom), hcp Mg and tetragonal In.", "Our list of phases has no other structure of this formula, so none was compared."], "structure": {"cell": {"a": 7.52}, "sites": [["Y", "8c", 0.25, 0.25, 0.25], ["Mg", "4a", 0, 0, 0], ["In", "4b", 0.5, 0.5, 0.5]], "relaxed_in": "r²SCAN", "before_relaxation": {"source": "a calculated one from the Open Quantum Materials Database", "space_group": "Fm-3m", "cell": {"a": 7.512}, "sites": [["Y", "8c", 0.25, 0.25, 0.25], ["Mg", "4a", 0, 0, 0], ["In", "4b", 0.5, 0.5, 0.5]]}}, "values": {"formation_energy_eV_per_atom": -0.419, "energy_above_hull_meV_per_atom": 0, "cohesive_energy_eV_per_atom": 3.51, "band_gap_eV": 0.0, "states_at_fermi_level_per_eV_per_atom": 0.65, "unenhanced_sommerfeld_coefficient_mJ_per_K2_per_mol_of_atoms": 1.52, "density_g_per_cm3": 4.95, "volume_Å3_per_atom": 26.58, "magnetic_order": "none", "dimensions_of_bonding": 3, "is_polar": false, "nearest_neighbours_Å": {"Y–In": 3.26, "Y–Mg": 3.26}, "neighbours": {"Y": "4 Mg at 3.26 Å, 4 In at 3.26 Å and 6 Y at 3.76 Å", "Mg": "8 Y at 3.26 Å [cube]", "In": "8 Y at 3.26 Å [cube]"}, "shortest_distances_of_other_pairs_Å": {"Mg–In": 3.76}, "lowest_mixture_of_other_formulas": [{"formula": "Y3Mg2In", "space_group": "P-3m1", "share_of_atoms": 0.6, "formation_energy_eV_per_atom": -0.32, "structure_is_from": "Alexandria"}, {"formula": "Y3In2", "space_group": "I4/mcm", "share_of_atoms": 0.25, "formation_energy_eV_per_atom": -0.592, "structure_is_by_analogy": true}, {"formula": "YMgIn", "space_group": "P-62m", "share_of_atoms": 0.15, "formation_energy_eV_per_atom": -0.524, "structure_is_from": "the Materials Project"}], "energy_above_that_mixture_meV_per_atom": 0}, "notes_on_the_results": {"notes": ["The relaxed crystal is itself among the listed phases, one built by analogy with a form of Dy₂MgIn.", "No lower state came from starting with parallel or opposed spins."]}, "run_times": {"relaxation_and_ground_state": ["The learned potential PET-MAD, first guess at the structure, which DFT may not use (4 atoms): 13 s on 4 vCPUs (AMD EPYC).", "r²SCAN single point, 12 runs: from 5 s (4 atoms, 7×7×7 k-mesh, light settings) to 15 s (8 atoms, 256 k-points, spin-polarised, light settings) on 4 vCPUs (AMD EPYC), summing to 1.7 min.", "r²SCAN relaxation, 2 runs (4 atoms): 6 s (7×7×7 k-mesh, 4 steps) and 8 s (2,000 k-points, 2 steps) on 4 vCPUs (AMD EPYC).", "r²SCAN single point with band energies (4 atoms, 432 k-points, bands at 83 k-points): 9 s on 4 vCPUs (AMD EPYC).", "Together these used 9.1 vCPU-minutes."]}}